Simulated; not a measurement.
{"formula": "GeO2", "space_group": "P4_2/mnm", "property": "barrier to an ion's migration", "of": {"ion": "O", "charge": -2, "mechanism": "vacancy", "path": "the easiest"}, "method": {"name": "r²SCAN in a supercell, on paths from nudged elastic bands in the learned potential PET-MAD", "program": "The DFT code, with UPET 0.3.1 and ASE 3.30 for the paths", "known_error": "For doubly charged ions in crystals without moments we have compared only four barriers with measurements, which plain r²SCAN missed by 0.1 to 0.3 eV, three of them too low."}, "notes": ["The barrier is the least energy, above the lowest form of one isolated vacancy, at which the hops that were found join into an endless path. The energy to make the vacancy, its binding to other defects, and zero-point motion are left out.", "The potential's own figures and the size corrections come from structures that the learned potential PET-MAD relaxed and DFT didn't. The potential was trained on r²SCAN, and has no notion of charge.", "Each energy has its own size correction, for the strain between the defect and its periodic copies, which the potential finds in a cell of 288 atoms. By a sum over point charges, the charge's interaction with its copies makes the barrier too high by about 0.6 eV divided by the static permittivity, which wasn't calculated.", "The search follows a limited number of forms and hops, and can miss a lower path.", "Fixed settings of the search for hops, unless a run says otherwise: BFGS relaxes the defect's forms to 0.015 eV/Å or for 150 steps, whichever comes first. Each hop is first relaxed halfway along, in up to 5 of the roomiest ways past the atoms in between. Only hops that may bear on a barrier, and a few more, get a band, by one of those ways. Another way gets one only if its middle lies below that band's top, so a lower way can be missed. A band starts with 5 to 9 images between its ends, and has springs of 1 eV/Å² and the improved tangent. FIRE moves it to 0.3 eV/Å or for 25 steps, and then, with its top image climbing and looser limits for the others, to 0.04 eV/Å or for 80 steps. A band that passes a resting place is split there. A top image that hasn't settled is then moved on its own, by BFGS. A hop is given up if its ends relax to other places, if over 0.12 eV/Å is left on its top image, or if an atom jumps over 2.2 Å between images. In a larger cell BFGS relaxes each form and saddle to 0.01 eV/Å or for 110 steps, with a saddle kept from moving along its unstable mode, or along its band if none is found. It counts as lost there if its fastest atom's distance to one of its 4 nearest neighbours changes by over 0.3 Å. Any band still running 120 minutes into the search is stopped, and so is any relaxation at 180 minutes.", "Fixed settings of the denser bands in PET-MAD: up to 12 hops that still have no saddle, and may decide the easiest path or the barrier that was asked for, get such bands from two starts, and keep the lower. Those have 7 to 35 images between their ends, whatever number the run has set, and springs of 5 eV/Å². FIRE moves them whole for up to 250 steps, and only then do their top images climb, by BFGS. They are given up 220 minutes into the search, and in this potential the search's other two limits on time are 180 minutes longer than usual.", "Fixed settings of DFT's correction of a hop: it takes up to 10 quasi-Newton steps, which start from the potential's force constants and move no atom over 0.2 Å. They end once the next is predicted to change the energy by under 0.02 eV, or 0.06 after the last that is allowed, and that change is added. A saddle whose first forces reach 0.15 eV/Å (rms) is also tested by a step off it, if any step is left.", "The remaining notes are on the crystal's structure and ground state.", "The gap in r²SCAN is typically 20 to 30% too narrow, by our tests."], "structure": {"cell": {"a": 4.411, "c": 2.87}, "sites": [["Ge", "2a", 0, 0, 0], ["O", "4f", 0.306, 0.306, 0]], "relaxed_in": "r²SCAN", "starting_structure": "a calculated one from the Materials Project"}, "values": {"barrier_eV": 1.68, "path_crosses_the_crystal": "in all three directions", "hops_calculated_in_DFT": [{"between": "two O sites", "length_Å": 2.68, "saddle_above_the_lowest_form_eV": 1.68}], "neighbours_of_the_moving_ion": {"at_the_limiting_saddle": "1 Ge at 1.75 Å, 1 more Ge at 2.14 Å and 5 O at 2.38 to 2.65 Å", "nearest_other_atom_there": "Ge at 2.40 Å", "nearest_Ge_there_had_they_not_moved": "1.58 Å", "nearest_Ge_when_it_is_on_its_lattice_site": "3 at 1.88 to 1.91 Å"}, "size_correction_in_the_barrier_eV": -0.11, "by_the_learned_potential_alone": {"barrier_eV": 1.8, "energies_along_the_limiting_hop_without_size_correction_eV": [0.0, 0.37, 1.27, 1.91, 1.45, 0.58, 0.01], "limiting_hop_bows_by_Å": 0.2}}, "ground_state": {"method": "r²SCAN", "program": "dft", "energy_above_hull_meV_per_atom": 0, "magnetic_order": "none"}, "notes_on_the_results": {"notes": ["The supercell has 72 atoms and repeats every 8.8 Å, with the crystal's lattice held. The vacancy is made by removing O²⁻, against a uniform background charge, so no polaron goes with it. O has covalent bonds here, so a real vacancy may take a lower charge.", "On the potential's vacancy and saddle, r²SCAN found forces of 0.12 eV/Å (rms). Relaxing them in r²SCAN moved atoms by up to 0.05 Å. That took 1 step for the vacancy and 1 step for the saddle.", "Of 6 candidate hops, the potential has a finished band for 3. The search dropped 1 of the 6 beforehand, for lying over about 8 eV halfway or for sliding to another resting place. With no correction for the cell's size, it has the limiting hop's top at 1.91 eV. The lowest hops that this calculation left to the potential are one of 2.42 Å along ⟨110⟩, with its top at 1.14 eV; one of 2.87 Å along c, at 2.96 eV. Those with no finished band include one of 3.20 Å in the ab plane, whose roughly relaxed middle lies at 5.02 eV.", "In the supercell the potential has 1.91 eV for the saddle that limits its own easiest path, and on the same structures, with no atom moved, a second potential, PET-OMat, has 1.80 eV.", "The remaining notes are on the crystal's structure and ground state.", "The crystal's relaxation began in space group Pnnm with 6 atoms in the primitive cell, and ended within 0.03 Å of the higher symmetry of space group P4_2/mnm."]}, "run_times": {"this_property": ["The learned potential PET-MAD, relaxations and nudged elastic bands for a vacancy's hops, then single points of the smaller cell in PET-OMat (71 atoms, at least 3 paths, minima and saddles relaxed again with 287 atoms): 3.3 min on 16 vCPUs (Intel Xeon).", "The learned potential PET-MAD, finite-difference Hessian to precondition DFT's steps, 2 runs (71 atoms): 75 to 76 s each on 4 vCPUs (AMD EPYC).", "r²SCAN single point, 2 runs (71 atoms, 1 k-point, charged cell): 14 to 15 s each on 4 vCPUs (AMD EPYC).", "r²SCAN single point, 2 runs (71 atoms, 1 k-point, charged cell): 14 to 15 s each on 4 vCPUs (AMD EPYC).", "Together these used 67 vCPU-minutes."]}}